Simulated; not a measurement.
{"material": "amorphous Zr₄₂Hf₂₅Ti₂₅Ta₈ oxide", "nominal_atomic_percent": {"Hf": 8.22, "O": 67.11, "Ta": 2.63, "Ti": 8.22, "Zr": 13.82}, "how_its_cells_were_made": "The learned potential PET-MAD-S 1.6 cooled 6 melts of about 99 atoms (starting temperature 3700 to 4400 K) at 82 to 290 K/ps, with its pressure corrected to DFT's, to 45% of their starting temperature, and then to 300 K in a few ps. VASP, in r²SCAN+rVV10 without spin, then relaxed each glass's atoms and volume at 0 K. Springs kept the hot anions from pairing. So fast a quench leaves more disorder than a real glass has, and the composition may really crystallise or unmix.", "cell": "Number 1 of 6. One cell's values scatter about the glass's.", "atoms_in_the_cell": {"Hf": 8, "O": 65, "Ta": 2, "Ti": 8, "Zr": 14}, "structure": {"method": "A learned potential's quench, last relaxed in r²SCAN+rVV10 by our DFT code.", "cubic_cell_side_angstrom": 10.626, "positions_angstrom": {"Hf": [[7.58, 2.63, 10.15], [10.13, 0.18, 8.34], [5.16, 6.34, 3.52], [5.26, 3.03, 7.61], [8.54, 2.59, 7.06], [2.52, 4.63, 4.71], [2.74, 1.94, 2.05], [7.67, 0.62, 2.07]], "O": [[0.87, 5.79, 4.38], [7.46, 7.25, 0.04], [0.95, 1.22, 9.29], [8.11, 0.41, 7.13], [5.31, 7.9, 7.45], [4.1, 2.49, 5.95], [10.46, 1.35, 6.7], [10.07, 6.48, 9.56], [4.3, 10.25, 5.01], [1.68, 3.46, 0.64], [6.63, 2.44, 6.23], [6.23, 1.44, 0.89], [3.25, 1.36, 0.2], [6.4, 3.96, 0.53], [9.42, 7.36, 1.73], [0.1, 6.6, 6.83], [8.8, 4.79, 2.48], [7.43, 3.85, 8.38], [3.17, 5.75, 3.02], [7.85, 10.1, 3.82], [10.12, 3.2, 3.42], [3.78, 9.31, 0.28], [6.33, 6.44, 5.43], [9.84, 4.23, 7.67], [6.09, 1.81, 9.03], [7.0, 2.12, 3.38], [3.65, 2.16, 8.51], [10.21, 9.37, 6.72], [8.68, 9.51, 9.21], [7.74, 8.7, 6.12], [2.7, 5.59, 6.56], [0.61, 8.97, 8.83], [7.99, 6.56, 7.8], [6.79, 9.43, 1.72], [8.37, 4.64, 5.35], [8.86, 4.4, 10.56], [5.4, 10.59, 7.37], [2.61, 7.77, 7.99], [0.69, 1.51, 1.78], [4.52, 4.96, 4.99], [5.24, 6.24, 1.28], [3.97, 7.54, 5.17], [4.55, 1.8, 3.11], [2.05, 9.11, 5.8], [3.13, 10.07, 8.62], [2.74, 6.86, 10.48], [6.33, 4.52, 3.05], [0.91, 8.96, 0.53], [1.15, 3.62, 6.01], [3.98, 3.65, 1.56], [7.04, 7.07, 2.88], [1.26, 8.27, 3.11], [2.08, 2.89, 3.76], [9.0, 1.81, 8.95], [1.75, 4.17, 8.79], [8.9, 2.05, 5.06], [8.78, 2.08, 1.15], [0.76, 5.5, 1.74], [5.96, 9.47, 9.71], [0.02, 0.13, 4.15], [5.0, 4.98, 7.89], [2.57, 10.6, 2.73], [9.34, 7.71, 4.22], [9.24, 9.89, 1.63], [4.54, 8.21, 2.72]], "Ta": [[4.67, 6.24, 6.55], [2.36, 8.59, 9.84]], "Ti": [[8.86, 5.29, 8.79], [1.07, 4.89, 7.32], [2.16, 2.46, 9.56], [0.19, 6.78, 3.12], [8.24, 3.62, 3.9], [5.66, 3.05, 2.04], [0.97, 8.18, 7.04], [8.23, 8.43, 2.77]], "Zr": [[0.59, 10.2, 2.2], [2.73, 5.3, 1.13], [0.41, 2.06, 4.82], [8.29, 6.73, 5.85], [9.02, 10.33, 5.44], [7.36, 5.62, 1.25], [6.98, 9.38, 7.91], [5.53, 8.24, 0.78], [10.3, 3.56, 1.44], [4.64, 0.45, 9.62], [9.59, 8.15, 10.41], [3.88, 9.27, 6.86], [5.3, 1.41, 4.95], [3.1, 8.98, 3.87]]}}, "density": {"method": "The volume that VASP's r²SCAN+rVV10 gave after the learned potential's quench.", "known_error": "It was 4% from the measured density (root mean square) in 45 oxide glasses and dense films.", "g_per_cm3": 6.21}, "thermal_conductivity": {"method": "Calculated by the harmonic theory of Allen and Feldman, in r²SCAN+rVV10 without spin, by our plane-wave PAW DFT code. That relaxed the cell's atoms again at its volume, to 0.003 eV/Å, and found its force constants by perturbation theory, at 500 eV and Γ. They were interpolated to 4×4×4 wavevectors, with the long-ranged forces of the Born charges. A mode's diffusivity sums its couplings to the others by the heat flux, and we gave that sum's delta function a Gaussian's standard deviation of 1.2 meV, which is four spacings of the lower half of the modes. The modes have Bose–Einstein statistics, and the structure is frozen at every temperature. Anharmonicity, the long free paths of sound waves, any electrons' heat and a film's interfaces are left out.", "known_error": "It usually reads low, and it failed its check on films. For about 55 bulk oxide glasses at room temperature, it gave a median 0.8 of the measured value, and 0.65 to 1.1 for eight in ten. About a quarter of those were measured as diffusivities, which we multiplied by our own heat capacities. For 19 oxide and nitride films the median was 0.8 too, but that range was 0.5 to 1.6, and it predicted the changes between one laboratory's films no better than assuming none. In–Zn and In–Ga–Zn oxides read 0.45 to 0.75, and no oxide of Hf or Zr could be checked. Other temperatures are nearly unchecked, and the cold values can be much lower still, as Si₃N₄'s was at 100 K.", "at_300_k_w_per_m_k": 0.93, "along_x_y_and_z_at_300_k_w_per_m_k": [0.937, 0.941, 0.911], "by_temperature_w_per_m_k": {"100 K": 0.431, "150 K": 0.62, "200 K": 0.759, "250 K": 0.859, "300 K": 0.93, "400 K": 1.02, "500 K": 1.07, "600 K": 1.1}}, "dielectric_response": {"method": "Perturbation theory in r²SCAN+rVV10 by our DFT code, on a shifted 2×2×2 mesh, with the ions' part from the harmonic modes at Γ. One soft mode can dominate that part in a cell.", "known_error": "These weren't themselves checked against measurements. In 356 oxide cells both constants were a median 2% above those of a method in VASP, whose static constant erred by about 25% against measured oxides. That one was 1.6 to 1.8 times too high for five of nine films with much La or Zr, and only 0.4 to 0.6 of the four highest measured constants, those of Nb₂O₅, SrTa₂O₆, LaLuO₃ and a bismuth borate.", "electronic_dielectric_constant": 4.7, "static_dielectric_constant": 22.2, "mean_born_charges_e": {"Hf": 5.08, "O": -2.53, "Ta": 6.05, "Ti": 4.82, "Zr": 5.23}}, "notes_on_the_results": {"remarks": ["1 of the 6 melts showed Bragg peaks at first, and ended amorphous only when cooled again, faster."]}, "run_times": ["r²SCAN+rVV10 relaxation, perturbation theory with a field and Allen–Feldman sums in our DFT code (97 atoms): 611 s on 16 vCPUs (AMD EPYC)."]}